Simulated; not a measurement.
{"formula": "CsI", "space_group": "Pm-3m", "property": "the elastic constants, and the bulk, shear and Young's moduli", "method": {"name": "small strains, starting from the crystal as relaxed in LDA", "program": "our DFT code", "run_in": "LDA", "as_run": ["Our DFT code strained the relaxed crystal, in LDA."], "in_general": "The cell is strained slightly along each independent direction, its atoms are relaxed, and the elastic constants are read from the stresses, in the ground state's own method and magnetic order. The moduli are Hill's means for a dense polycrystal at 0 K. They say how a perfect crystal gives at first, and nothing of when it yields or breaks. Our DFT code, VASP or ABINIT gives the forces and stresses, and our own scripts fit the constants to them. Outside our DFT code they also relax the atoms, and they correct VASP's stress for its cutoff."}, "notes": ["Our DFT code strained the relaxed crystal, in LDA."], "structure": {"cell": {"a": 4.402}, "sites": [["Cs", "1a", 0, 0, 0], ["I", "1b", 0.5, 0.5, 0.5]], "relaxed_in": "LDA", "starting_structure": "a measured one from the Crystallography Open Database"}, "values": {"bulk_modulus_in_GPa": 17, "shear_modulus_in_GPa": 10, "Young's_modulus_in_GPa": 25}, "notes_on_the_results": {"notes": ["Elastic constants in GPa (atoms relaxed under strains of about 1%): C₁₁ = 29.7, C₁₂ = 10.6, C₄₄ = 10.5.", "A polycrystal, by Hill's mean: bulk modulus 17.0 GPa, shear modulus 10.1 GPa, Young's modulus 25.3 GPa, Poisson's ratio 0.25."]}, "run_times": {"this_calculation": ["Our DFT code, LDA relaxation in a fixed cell for the elastic constants, 2 runs (2 atoms, 256 k-points, 1 step): 2 to 3 s each on 4 vCPUs (Intel Xeon)."]}}